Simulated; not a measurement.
{"film": "amorphous InGaZnO₄ (cooled at 270 K/ps)", "defect": "an oxygen vacancy", "method": "Plane-wave PAW DFT in VASP 6.6.1, with the potentials In_d, Ga_d_GW, Zn, O and H, at 450 eV, in a periodic amorphous cell of about 72 metal atoms, made self-consistent at the one k-point (¼, ¼, ¼). Each run begins with a rough one in PBEsol, which in a charged cell gives a BRMIX warning, as it starts from neutral atoms. Every run is a single point at a structure that r²SCAN relaxed in our DFT code, in a cell that a learned potential had quenched. A defect's structure is a minimum from a search about one site. It needn't be the lowest there, nor its charge the stable one. The cell has one defect for about 100 O, and a uniform background cancels any charge. Its O are matched to the perfect film's by the least movement, which also names any vacant site, and a distance from the defect is from the nearest of that site and its H. r²SCAN and LAK are meta-GGAs, and HSE06 is a screened hybrid. A quadrupole coupling, as NMR sees it, is C_Q = eQV_zz/h, where V_zz is the largest principal value in size of the electric field gradient at the nucleus, with the atoms at rest and no spin. η is that tensor's asymmetry, from 0 to 1, and near 1 the sign of C_Q means little. Q is 2.85783 for ²H, −25.58 for ¹⁷O, 772 for ¹¹⁵In, 107 for ⁷¹Ga and 122 for ⁶⁷Zn, in mb (Pyykkö, Mol. Phys. 116, 1328, 2018), the last good to 8%. The cores are frozen, so their polarisation is left out. The atoms described are any H, any hydroxyl's O, the nearest metal to any H on metal and, where electrons are trapped, the nearby metal or pair of metals whose spheres gain most s electrons in r²SCAN. Beside an H, those must also match the metals that hold the electrons in our DFT code. If that leaves no O or no metal, the most changed one is added, which is that within 4 Å whose 1s level the defect moves most, up or down. In, Ga and Zn count as bonded to O within 2.65, 2.35 and 2.5 Å, and to H within 2.45, 2.2 and 2.25, and H to O within 1.3.", "film's_making": "The film is modelled by 8 cubic, periodic and stoichiometric cells of 168 atoms, with no surface and no hydrogen of their own. A learned potential cooled each from a melt, at 270 K/ps from 1,900 to 700 K, at no pressure. r²SCAN relaxed the cells to zero pressure, though a cube keeps a shear stress of about 1 GPa, and aged them: it put a vacancy (neutral, and +2) or a proton at each O, or a hydride beside each metal atom, relaxed, undid that and relaxed again, and kept any form that was over 0.04 eV lower with no O–O or metal–metal bond. A wider search can still find lower ones. A sputtered or ALD film isn't made so, and its structure may differ.", "known_errors": "Against PySCF's r²SCAN with all electrons in 11 small molecules, the gradients at In, Ga and Zn were on average 10 to 12% too small with the usual potentials, and 2 to 4% with semicore ones, which free the next s and p shells. With either they were about 4% too small at O, and 3% too large at H. In four cells of amorphous InGaZnO₄, semicore potentials raised In's by 10%, Ga's by 9% and Zn's by 4%. No value here is corrected for that. In five defects' cells with the usual potentials, a cutoff of 600 eV or four k-points moved an element's in r²SCAN by under 1% on average. No larger cell was tried, and no second code has repeated a film.", "lab_check": "Against seven measured couplings of Zn, Ga and O in crystalline oxides and hydroxides, r²SCAN's median miss was 20%, which misses our bar of 15%, LAK's 20% and HSE06's 18%. r²SCAN's were 20 to 26% too small at three Ga, 43% at the one Zn, and up to 17% too large at three O. With semicore potentials, which we tried afterwards, its median miss was 18%. We found none at In or H, or in a film.", "series": "Quadrupole couplings: oxygen vacancies in amorphous InGaZnO₄ (cooled at 270 K/ps)", "cell": {"name": "cell 5, site 122", "atoms_with_no_defect": "In24 Ga24 Zn24 O96", "side_Å": 12.91, "film's_density_g/cm³": 5.75}, "charge": "+2", "metals_about_the_vacant_site_in_the_perfect_film": "InGa2Zn", "atoms_within_4_Å_of_the_defect_or_described_below,_by_their_numbers_in_this_cell,_xyz_in_Å": "the vacant site: 0.00 0.00 0.00; O 88: -0.31 0.73 -1.76; Ga 31: 1.90 -0.43 0.90; In 0: -1.60 -0.94 -1.17; Ga 27: -0.30 2.16 -0.67; O 148: 0.55 -0.28 2.21; Zn 61: -1.26 0.48 2.01; O 133: -0.67 2.19 1.13; O 131: -2.07 -1.11 1.03; O 130: -0.28 -2.54 -1.23; O 107: 2.80 -0.15 -0.81; O 150: 2.61 1.22 1.28; O 153: 2.20 -2.26 1.08; O 138: 1.20 3.17 -0.61; O 106: -3.32 0.22 -1.07; Ga 30: 0.54 1.18 -3.41; In 20: 1.41 -3.38 -0.56; O 72: 1.48 -0.65 -3.41; In 18: 1.54 3.16 1.45; O 82: -1.73 3.28 -1.20; Ga 37: 2.94 -1.11 -2.39", "about_this_form": ["The perfect film here is a lower form of the cell, to which the search for this defect led."], "nuclei": [{"nucleus": "¹⁷O of atom 88", "is": "the most changed O within 4 Å", "neighbours_(and_how_many_O_each_metal_has)": "Ga at 1.80 Å (4 O), Ga at 1.91 Å (5 O), In at 2.18 Å (5 O)", "from_the_defect_Å": 1.93, "in_the_perfect_film": "Ga at 1.83 Å (5 O), Ga at 1.89 Å (5 O), In at 2.13 Å (5 O)", "moved_from_there_Å": 0.69, "in_the_perfect_film_in_r²SCAN": {"C_Q_MHz": 4.87, "η": 0.13}, "C_Q_MHz": {"r²SCAN": 6.0, "LAK": 5.63, "HSE06": 6.23}, "η": {"r²SCAN": 0.11, "LAK": 0.11, "HSE06": 0.11}}, {"nucleus": "⁷¹Ga of atom 31", "is": "the most changed metal within 4 Å", "neighbours": "O at 1.83, 1.86, 1.88 and 1.95 Å; nearest metal Ga at 2.96 Å", "from_the_defect_Å": 2.15, "in_the_perfect_film": "O at 1.83, 1.85, 1.92, 2.02 and 2.13 Å; nearest metal Zn at 2.99 Å", "moved_from_there_Å": 0.32, "in_the_perfect_film_in_r²SCAN": {"C_Q_MHz": 15.3, "η": 0.79}, "C_Q_MHz": {"r²SCAN": 47.6, "LAK": 47.6, "HSE06": 49.1}, "η": {"r²SCAN": 0.3, "LAK": 0.3, "HSE06": 0.29}}], "other_atoms_within_4_Å": {"columns": "the atom (and its neighbours), its distance from the defect in Å, C_Q in MHz in the perfect film in r²SCAN, the same here in r²SCAN, LAK and HSE06, and η here in r²SCAN", "rows": ["In 0 (5 O) 2.19 326 -252 -250 -267 0.66", "Ga 27 (4 O, was 5 O) 2.28 18.0 17.3 17.4 18.1 0.96", "O 148 (Ga2Zn, was Ga2Zn2) 2.29 2.74 6.23 5.95 6.38 0.49", "Zn 61 (4 O, was 5 O) 2.42 19.1 18.4 18.8 18.5 0.25", "O 133 (In2GaZn) 2.55 -0.81 1.61 1.51 1.65 0.53", "O 131 (InZn3) 2.56 -2.20 2.12 2.04 2.19 0.29", "O 130 (In2Zn) 2.84 -4.81 5.38 4.87 5.64 0.88", "O 107 (Ga3) 2.92 5.85 6.02 5.66 6.22 0.20", "O 150 (InGa3, was InGa2) 3.15 4.38 -2.56 -2.43 -2.69 0.91", "O 153 (In2GaZn) 3.34 2.64 3.38 3.25 3.50 0.58", "O 138 (InGaZn) 3.44 5.07 4.96 4.61 5.19 0.21", "O 106 (In2Zn) 3.50 5.44 5.45 5.07 5.70 0.57", "Ga 30 (5 O) 3.65 -16.1 -13.0 -13.1 -13.6 0.39", "In 20 (4 O) 3.71 198 213 211 228 0.63", "O 72 (Ga3Zn, was Ga3) 3.77 -4.23 -4.20 -3.95 -4.36 0.88", "In 18 (6 O) 3.80 -192 -258 -254 -273 0.32", "O 82 (In2Ga2) 3.90 -2.43 1.82 1.69 1.91 0.68", "Ga 37 (4 O) 3.95 11.5 -10.0 -9.9 -10.2 0.80"]}, "run_times": ["r²SCAN ground state, with core levels and field gradients, in VASP, 2 runs (167 to 168 atoms): 777 to 845 s each on 16 vCPUs (AMD EPYC).", "LAK ground state, with core levels and field gradients, in VASP (167 atoms): 869 s on 16 vCPUs (AMD EPYC).", "HSE06 ground state, with core levels and field gradients, in VASP (167 atoms): 3,640 s on 16 vCPUs (AMD EPYC)."]}